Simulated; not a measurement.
{"formula": "C13H19Cl2NO", "space_group": "P-1", "property": "orbital make-up of the electronic states", "method": {"name": "r²SCAN+rVV10, with Löwdin's projections of the states", "program": "our DFT code", "known_error": "In our tests on 61 crystals, our DFT code and VASP agreed within 0.05 eV on a centre and 1 point on a share nine times in ten, but another choice of orbitals often changes a share by 10 to 60% of itself, and typically moves a centre by 0.1 eV, or by 0.3 for an early metal's d and 0.7 for a metal's p."}, "notes": ["Our DFT code projects the states on free atoms' orbitals, made orthogonal by Löwdin's method, and our own script averages over energy, so counts and shares are approximate.", "A shell's centre is the mean energy of the middle 80% of its filled states, over all its element's atoms, and its marks are the means around their 10% and 90% points. Its count includes its share of the bonds, so a formally empty shell has one too.", "What a shell has below the lowest energy that is counted, as in the 2s bands of N, O and F, is left out, so its count can be short.", "Energies are from the valence-band top, and states are counted down to −12 eV. A shell may have gaps between its marks, so its centre is a mean and needn't be a level. Weight in a distant band can pull a mark far out, and the centre too.", "The shares of the highest filled and the lowest empty state are means over any states that are degenerate with them. Those within 0.3 eV can differ, since a flatter band nearby can outweigh that state.", "The rest of the states lies in shells that aren't named, such as most elements' outer s, or in no orbital, as between the atoms.", "The remaining notes are on the crystal's structure and ground state.", "In a crystal of molecules, the gap in r²SCAN+rVV10 was typically 35 to 45% narrower than by G₀W₀ in our tests."], "structure": {"cell": {"a": 7.624, "b": 7.918, "c": 11.505, "alpha": 81.37, "beta": 77.85, "gamma": 89.48}, "sites": [["C", "2i", 0.0229, 0.0231, 0.2491], ["C", "2i", 0.0827, 0.1995, 0.5377], ["C", "2i", 0.0963, 0.8072, 0.4012], ["C", "2i", 0.1368, 0.3858, 0.8137], ["C", "2i", 0.1482, 0.92, 0.2949], ["C", "2i", 0.1565, 0.9856, 0.6899], ["C", "2i", 0.2098, 0.0974, 0.5814], ["C", "2i", 0.2347, 0.7483, 0.85], ["C", "2i", 0.2536, 0.832, 0.9586], ["C", "2i", 0.2947, 0.8802, 0.7371], ["C", "2i", 0.3218, 0.469, 0.7639], ["C", "2i", 0.3372, 0.5566, 0.6351], ["C", "2i", 0.468, 0.3375, 0.7717], ["H", "2i", 0.0283, 0.4755, 0.8087], ["H", "2i", 0.0695, 0.1123, 0.1676], ["H", "2i", 0.1198, 0.2869, 0.7604], ["H", "2i", 0.0972, 0.7023, 0.8601], ["H", "2i", 0.1252, 0.3269, 0.9071], ["H", "2i", 0.1927, 0.7255, 0.4373], ["H", "2i", 0.1691, 0.9437, 0.9641], ["H", "2i", 0.2136, 0.7412, 0.0413], ["H", "2i", 0.2302, 0.6478, 0.628], ["H", "2i", 0.2877, 0.9305, 0.2486], ["H", "2i", 0.3479, 0.101, 0.5322], ["H", "2i", 0.3209, 0.4593, 0.5801], ["H", "2i", 0.3331, 0.528, 0.932], ["H", "2i", 0.3931, 0.8727, 0.9493], ["H", "2i", 0.3984, 0.6028, 0.259], ["H", "2i", 0.4536, 0.2415, 0.7152], ["H", "2i", 0.4557, 0.2743, 0.8643], ["H", "2i", 0.467, 0.6218, 0.5992], ["H", "2i", 0.4857, 0.6382, 0.8249], ["O", "2i", 0.4544, 0.9002, 0.6923], ["N", "2i", 0.3523, 0.5975, 0.8444], ["Cl", "2i", 0.1454, 0.336, 0.4025], ["Cl", "2i", 0.2708, 0.3716, 0.0943]], "relaxed_in": "r²SCAN+rVV10", "starting_structure": "a measured one from the Crystallography Open Database"}, "values": {"filled_shells": {"C 2p": {"electrons_per_atom": 2.9, "centre_eV": -4.54, "lower_mark_eV": -8.5, "upper_mark_eV": -1.6}, "H 1s": {"electrons_per_atom": 0.7, "centre_eV": -4.85, "lower_mark_eV": -9.2, "upper_mark_eV": -2.8}, "O 2p": {"electrons_per_atom": 4.6, "centre_eV": -3.3, "lower_mark_eV": -6.6, "upper_mark_eV": -0.5}, "N 2p": {"electrons_per_atom": 3.6, "centre_eV": -6.91, "lower_mark_eV": -9.3, "upper_mark_eV": -2.8}, "Cl 3p": {"electrons_per_atom": 5.4, "centre_eV": -1.24, "lower_mark_eV": -4.8, "upper_mark_eV": -0.1}}, "shares_within_0.3_eV_of_the_valence_band_top_percent": {"Cl 3p": 77, "C 2p": 16, "O 2p": 2, "N 2p": 2, "H 1s": 1, "the rest": 1}, "shares_within_0.3_eV_of_the_conduction_band_bottom_percent": {"C 2p": 75, "O 2p": 19, "H 1s": 1, "the rest": 4}, "shares_of_the_highest_filled_state_percent": {"Cl 3p": 84, "C 2p": 9, "O 2p": 3, "N 2p": 2, "H 1s": 1, "the rest": 1}, "shares_of_the_lowest_empty_state_percent": {"C 2p": 74, "O 2p": 19, "H 1s": 1, "the rest": 4}}, "ground_state": {"method": "r²SCAN+rVV10", "program": "our DFT code", "energy_above_hull_meV_per_atom": 141, "magnetic_order": "none"}, "notes_on_the_results": {"notes": ["The remaining notes are on the crystal's structure and ground state.", "Its volume ends 8% smaller than in the measured structure from which it began. The calculation leaves out thermal and zero-point expansion."]}, "run_times": {"this_property": ["Our DFT code, r²SCAN+rVV10 single point with density of states (72 atoms, 48 k-points, 280-point k-mesh for the density of states): 5.2 min on 16 vCPUs (Intel Xeon)."]}}